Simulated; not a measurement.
{"formula": "C15H11NO2", "space_group": "P-1", "property": "Bader charges", "method": {"name": "r²SCAN+rVV10, with Bader's analysis of the density", "program": "our DFT code", "known_error": "In our tests on over 100 crystals, our DFT code's and VASP's mean charges of an element differed by 0.01 e in the median, and by about 0.3 e at most, in perchlorates, where our DFT code's match a calculation with all the electrons."}, "notes": ["Sites are numbered by element in the order of the structure's list, and are given only where an element's atoms differ by 0.05 e or more.", "A Bader charge is not an oxidation state: in a salt it's usually smaller, and in an alloy it also counts how the atoms share the space.", "Our own script averages the atoms' charges, and gives any maximum of the density on a bond between two like atoms of a non-metal or metalloid to those atoms.", "The remaining notes are on the crystal's structure and ground state.", "In a crystal of molecules, the gap in r²SCAN+rVV10 was typically 35 to 45% narrower than by G₀W₀ in our tests."], "values": {"mean_charges_e": {"C": 0.19, "H": 0.07, "O": -1.2, "N": -1.28}, "charges_of_unlike_sites_e": {"C1": -0.04, "C2": -0.05, "C3": -0.05, "C4": -0.03, "C5": -0.02, "C6": -0.02, "C7": -0.04, "C8": -0.04, "C9": -0.05, "C10": -0.02, "C11": 1.48, "C12": -0.05, "C13": 0.0, "C14": 0.36, "C15": 1.47, "H1": 0.07, "H2": 0.05, "H3": 0.08, "H4": 0.08, "H5": 0.04, "H6": 0.05, "H7": 0.12, "H8": 0.05, "H9": 0.07, "H10": 0.05, "H11": 0.09}, "mean_basin_volumes_Å3": {"C": 10.0, "H": 6.5, "O": 18.3, "N": 11.0}}, "structure": {"cell": {"a": 7.002, "b": 8.33, "c": 10.015, "alpha": 100.13, "beta": 97.53, "gamma": 105.98}, "sites": [["C", "2i", 0.0264, 0.0635, 0.2856], ["C", "2i", 0.0685, 0.7424, 0.4922], ["C", "2i", 0.1165, 0.3162, 0.4684], ["C", "2i", 0.1582, 0.9959, 0.6739], ["C", "2i", 0.1652, 0.2196, 0.3567], ["C", "2i", 0.1946, 0.4839, 0.8738], ["C", "2i", 0.1993, 0.6446, 0.8481], ["C", "2i", 0.2063, 0.899, 0.563], ["C", "2i", 0.2556, 0.4766, 0.0088], ["C", "2i", 0.263, 0.791, 0.9549], ["C", "2i", 0.2669, 0.3286, 0.0693], ["C", "2i", 0.3205, 0.6229, 0.1153], ["C", "2i", 0.3254, 0.7818, 0.0909], ["C", "2i", 0.3612, 0.289, 0.3096], ["C", "2i", 0.3756, 0.5716, 0.246], ["H", "2i", 0.0602, 0.9894, 0.1965], ["H", "2i", 0.1072, 0.6664, 0.4067], ["H", "2i", 0.145, 0.3695, 0.7913], ["H", "2i", 0.1525, 0.6567, 0.7437], ["H", "2i", 0.2241, 0.438, 0.5236], ["H", "2i", 0.2648, 0.1179, 0.7294], ["H", "2i", 0.2626, 0.9134, 0.9326], ["H", "2i", 0.3498, 0.9452, 0.531], ["H", "2i", 0.3764, 0.8952, 0.1743], ["H", "2i", 0.4122, 0.1859, 0.2582], ["H", "2i", 0.4786, 0.3678, 0.3971], ["O", "2i", 0.2257, 0.1789, 0.0128], ["O", "2i", 0.4404, 0.6604, 0.3618], ["N", "2i", 0.3389, 0.3949, 0.2108]], "relaxed_in": "r²SCAN+rVV10", "starting_structure": "a measured one from the Crystallography Open Database"}, "ground_state": {"method": "r²SCAN+rVV10", "program": "our DFT code", "energy_above_hull_meV_per_atom": 185, "magnetic_order": "none"}, "run_times": {"this_property": ["Our DFT code, r²SCAN+rVV10 single point with Bader charges (58 atoms, 80 k-points): 57 s on 16 vCPUs (Intel Xeon)."]}}